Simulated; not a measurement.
{"formula": "Ac2CuSnO6", "space_group": "C2/m", "property": "effective masses", "method": {"name": "r²SCAN without spin–orbit coupling or phonons, as the bare bands' conductivity masses, averaged over each edge's carriers at 300 K", "program": "The DFT code and BoltzTraP2 26.3.1", "known_error": "We have no test on magnets or on bands as narrow as its electrons', whose masses depend strongly on the functional, and whose real carriers often hop as small polarons."}, "notes": ["A carrier's mass is the harmonic mean over directions.", "The distance to the next band is the least at one k-point, among the states within 0.1 eV of the edge.", "The masses are averaged over magnetic domains.", "The moments are held in their order, which a real crystal may have lost at 300 K. Another order, even of nearly the same energy, can halve or double a heavy mass.", "Values are capped at 50 mₑ. A heavier mass is only rough, and the interpolation's noise can make it far too light.", "The remaining notes are on the crystal's structure and ground state.", "r²SCAN can choose the wrong magnetic order, or give one to a crystal that really has none."], "caution": "Some of these results are doubtful; see the notes after them.", "values": {"electron_mass_mₑ": 7.5, "electron_masses_by_direction_mₑ": {"along b": 4.7, "along c": 6.0, "normal to the bc plane": "over 50"}, "electron_density_of_states_mass_mₑ": 14, "effective_density_of_conduction_states_at_300_K_per_cm3": 1.3e+21, "distance_to_the_next_conduction_band_of_its_spin_eV": 1.99, "hole_mass_mₑ": 1.8, "hole_masses_by_direction_mₑ": {"at 6° from the normal to the bc plane": 1.0, "at 6° from c": 2.8, "along b": 2.8}, "hole_density_of_states_mass_mₑ": 1.9, "effective_density_of_valence_states_at_300_K_per_cm3": 6.3e+19, "distance_to_the_next_valence_band_of_its_spin_eV": 0.26}, "structure": {"cell": {"a": 10.215, "b": 5.594, "c": 5.69, "beta": 122.46}, "sites": [["Cu", "2a", 0, 0, 0], ["Ac", "4i", 0.2541, 0, 0.7673], ["Sn", "2d", 0, 0.5, 0.5], ["O", "4i", 0.2695, 0, 0.3488], ["O", "8j", 0.0468, 0.246, 0.8024]], "relaxed_in": "r²SCAN", "starting_structure": "a calculated one from the Alexandria database"}, "ground_state": {"method": "r²SCAN", "program": "dft", "energy_above_hull_meV_per_atom": 32, "magnetic_order": "antiferromagnetic"}, "notes_on_the_results": {"notes": ["Electrons: 4.70 mₑ along b, 5.97 along c and 57 normal to the bc plane, with a harmonic mean of 7.54. Their density-of-states mass, with all bands and valleys, is 14.0 mₑ. At the edge's own wavevector, the next band of its spin lies 3.32 eV higher. Among the states within 0.1 eV of the edge, that vertical distance falls to about 1.99 eV.", "The gap of these bands, 1.20 eV, is well under HSE06's, 3.60, but HSE06 can overstate the gaps of such compounds, so either may be the nearer.", "The magnetic cell is twice as large as the crystal's primitive cell. That folds the bands, so the next band can be the same one, brought from another wavevector.", "The remaining notes are on the crystal's structure and ground state.", "The crystal lies 32 meV per atom above another structure of this formula, one from our own calculations in space group P2_1/c.", "Without a U, the gap in r²SCAN of a compound with moments on an open d shell can be several times too narrow."]}, "run_times": {"this_property": ["r²SCAN single point with band energies, 6 runs (20 atoms, 160 k-points, spin-polarised): from 27 s (bands at 1 k-point) to 3.6 min (bands at 320 k-points) on 16 vCPUs, summing to 8.2 min.", "BoltzTraP2, band interpolation and Boltzmann transport (20 atoms, 6 bands, 642 irreducible k-points): 8 s on 4 vCPUs (Intel Xeon).", "Together these used 2.2 vCPU-hours."]}}